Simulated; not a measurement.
{"formula": "CuAg4S2", "space_group": "R-3m", "property": "relaxed structure and formation energy", "method": {"name": "r²SCAN", "program": "dft", "known_error": "On compounds other than oxides and halides in our tests, it missed measured formation enthalpies by 0.06 eV per atom and volumes by 1.6% on average. Its competing phases and elements may have used any of our builds. Put on one zero, their energies agreed within 0.13 meV per atom in nine of ten, but about one magnetic run in fifty ended in another state."}, "notes": ["A learned potential took the relaxation's first steps, and DFT finished it. No distortion of lower symmetry was looked for, except any that an order of spins or orbitals brings, so the crystal may be unstable against one.", "The hull is built from a list of measured and predicted phases of these elements, in the same method. Most of those were relaxed by a learned potential and then loosely by DFT, which in a few left the potential's cell as it was.", "In our tests the cohesive energies of 22 transition metals missed by 0.4 eV per atom on average, and a compound carries its elements' errors in proportion.", "The states at the Fermi level are averaged over about 0.1 eV.", "A label such as Ag1 counts that element's sites, in the structure's order.", "The formation energy is relative to fcc Cu, fcc Ag and orthorhombic S₈.", "Our list of phases has no other structure of this formula, so none was compared."], "values": {"formation_energy_eV_per_atom": -0.041, "energy_above_hull_meV_per_atom": 96, "cohesive_energy_eV_per_atom": 3.08, "band_gap_eV": 0.0, "states_at_fermi_level_per_eV_per_atom": 0.37, "unenhanced_sommerfeld_coefficient_mJ_per_K2_per_mol_of_atoms": 0.88, "density_g_per_cm3": 7.26, "volume_Å3_per_atom": 18.27, "magnetic_order": "none", "dimensions_of_bonding": 3, "is_polar": false, "nearest_neighbours_Å": {"Cu–S": 2.25, "Ag–S": 2.61, "Cu–Ag": 2.71}, "neighbours": {"Cu": "2 S at 2.25 Å (180° apart) and 6 Ag at 2.71 Å", "Ag1": "4 S (3 at 2.61 and 1 at 2.86 Å) and 4 Ag (1 at 2.86 and 3 at 2.95 Å)", "Ag2": "3 Cu at 2.71 Å, 7 Ag (1 at 2.86, 3 at 2.95 and 3 at 3.01 Å) and 3 S at 3.01 Å", "S": "1 Cu at 2.25 Å and 7 Ag (3 at 2.61, 1 at 2.86 and 3 at 3.01 Å)"}, "lowest_mixture_of_other_formulas": [{"formula": "Ag2S", "space_group": "Cmcm", "share_of_atoms": 0.429, "formation_energy_eV_per_atom": -0.125, "structure_is_from": "the Materials Project"}, {"formula": "CuS", "space_group": "R-3m", "share_of_atoms": 0.286, "formation_energy_eV_per_atom": -0.293, "structure_is_from": "our own calculations"}, {"formula": "Ag", "share_of_atoms": 0.286}], "energy_above_that_mixture_meV_per_atom": 96}, "structure": {"cell": {"a": 4.518, "c": 21.7}, "sites": [["Cu", "3a", 0, 0, 0], ["Ag", "6c", 0, 0, 0.2357], ["Ag", "6c", 0, 0, 0.3677], ["S", "6c", 0, 0, 0.1038]], "relaxed_in": "r²SCAN", "before_relaxation": {"source": "a calculated one from the Alexandria database", "space_group": "R-3m", "cell": {"a": 4.576, "c": 21.8}, "sites": [["Cu", "3a", 0, 0, 0], ["Ag", "6c", 0, 0, 0.2351], ["Ag", "6c", 0, 0, 0.3687], ["S", "6c", 0, 0, 0.104]]}}, "notes_on_the_results": {"notes": ["Through its 4 S, Ag1 shares edges with 6 Ag, and corners with 12 Ag (Ag–S–Ag 120 to 147°). Through its 3 S, Ag2 shares edges with 3 Ag, and corners with 12 Ag (Ag–S–Ag 97 to 147°). That count leaves out Cu.", "The CuS in the mixture lies 8 meV per atom below a measured form, which is in space group P6_3/mmc (COD 9009723).", "No lower state came from starting with parallel or opposed spins."]}, "run_times": {"relaxation_and_ground_state": ["The learned potential PET-MAD, first guess at the structure, which DFT may not use (7 atoms): 17 s on 4 vCPUs (AMD EPYC).", "r²SCAN single point, 7 runs: from 8 s (7 atoms, 256 k-points, light settings) to 24 s (14 atoms, 128 k-points, spin-polarised, light settings) on 4 vCPUs (Intel Xeon), summing to 1.7 min.", "r²SCAN single point, 2 runs (14 atoms, 128 k-points, spin-polarised, light settings): 17 to 19 s each on 16 vCPUs (Intel Xeon).", "r²SCAN relaxation (7 atoms, 320 k-points, 5 steps): 13 s on 4 vCPUs (Intel Xeon).", "r²SCAN single point with band energies (7 atoms, 392 k-points, bands at 180 k-points): 23 s on 4 vCPUs (Intel Xeon).", "Together these used 20 vCPU-minutes."]}}